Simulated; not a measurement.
{"formula": "AgVO3", "space_group": "C2/c", "property": "lattice thermal conductivity", "of": {"temperature_K": 300}, "method": {"name": "the phonons' Boltzmann equation with three-phonon, four-phonon and isotope scattering, and wave-like tunnelling between branches, on forces from r²SCAN", "program": "The DFT code, phono3py 4.13 and FourPhonon 1.3, with our own scripts for the force constants", "known_error": "In our tests near 300 K, some in PBEsol, crystals that were too anharmonic for this method or had imaginary modes came out at 0.3 to 4 times the measured value."}, "notes": ["An element's sites are numbered in the order in which the structure lists them.", "Wavevectors q are in the reciprocal axes of the conventional cell.", "The remaining notes are on the crystal's structure and ground state.", "r²SCAN puts Cu's and Ag's filled d levels too high, so such a compound's gap is typically 0.8 to 1.5 eV too narrow, and can close."], "caution": "Some of these results are doubtful; see the notes after them.", "structure": {"cell": {"a": 10.722, "b": 9.977, "c": 5.771, "beta": 110.77}, "sites": [["Ag", "4e", 0, 0.0881, 0.25], ["Ag", "4e", 0, 0.759, 0.25], ["V", "8f", 0.1849, 0.4167, 0.2339], ["O", "8f", 0.1305, 0.2628, 0.1414], ["O", "8f", 0.1492, 0.0815, 0.6573], ["O", "8f", 0.1313, 0.4674, 0.48]], "relaxed_in": "r²SCAN", "starting_structure": "a measured one from the Crystallography Open Database"}, "values": {"conductivity_W_per_m_K": null}, "ground_state": {"method": "r²SCAN", "program": "dft", "energy_above_hull_meV_per_atom": 5, "magnetic_order": "none"}, "notes_on_the_results": {"notes": ["The conductivity isn't settled, since at 300 K the calculated widths of its phonons are on average 10.2% of their frequencies, and we trust this perturbation theory only up to 8%. The fitted force constants give no imaginary phonon.", "The solution itself came to 1.01 W/(m K), as a mean over directions. That and the figures below may be far off, and count as no values. In our tests, crystals that were too anharmonic mostly came out at 0.4 to 0.9 times their measured conductivities, but CuI at 4 times. The force constants were fitted to the forces in 70 randomly displaced supercells, with Born charges found by perturbation theory with r²SCAN.", "By direction, the solution came to 0.90 W/(m K) along a, 0.63 along b and 1.46 along c, and its principal values are 0.63, 0.89 and 1.51. The lowest lies along b.", "The heat capacity is 2.22 MJ/(m³ K). In displacements as large as classical thermal motion's, the cubic forces are 17% of the harmonic ones. The strongest bonds set that figure, which says little of a loosely held atom. Over all the modes, most of which carry little heat, the phonons' widths are on average 10.2% of their frequencies. Four-phonon collisions make 28% of the scattering of those that carry the heat.", "Half of the heat is carried by phonons below 87 cm⁻¹, and nine tenths below 733, in a spectrum that reaches 942 and whose widest gap runs from 388 to 479. Half is carried by free paths of over 1.3 nm, in modes that hold 5.3% of the heat capacity. Half is carried by phonons that are faster than 1.7 km/s, and half by those that live longer than 0.56 ps. These medians follow whichever modes still carry the heat, so more scattering can raise them. Those figures are of the mean over directions. In the worst one, half of the heat is carried by modes that hold 0.41% of the heat capacity, and the carriers' velocities have a median component that way of 1.1 km/s, and their lifetimes a median of 2.5 ps. In the best, those are 4.0%, 1.7 km/s and 0.40 ps.", "By frequency, in steps of 100 cm⁻¹ from zero, the shares of the heat are 53, 13, 6, 3, 0, 5, 4 and 13%, with 3% above 800. By branch, counted from the lowest at each wavevector, the first 6 carry 10, 12, 12, 5, 2 and 1%, and the other 54 together 59%.", "These are the 8 modes with the largest shares of the heat on this mesh of 350 wavevectors, each with its number of equivalent wavevectors, its frequency, speed and lifetime, and their joint share: branch 3 at q = (0, 1/5, 0), ×2, 19 cm⁻¹, 2.8 km/s, 15 ps, 2.9%; branch 3 at q = (1/5, 0, 0), ×2, 24 cm⁻¹, 3.7 km/s, 7.7 ps, 2.5%; branch 3 at q = (1/5, 1/5, 0), ×4, 29 cm⁻¹, 2.6 km/s, 4.0 ps, 1.2%; branch 2 at q = (0, 0, 1/7), ×2, 16 cm⁻¹, 1.6 km/s, 13 ps, 1.1%; branch 2 at q = (1/5, 1/5, 0), ×4, 16 cm⁻¹, 1.8 km/s, 7.3 ps, 1.1%; branch 4 at q = (0, 0, 1/7), ×2, 37 cm⁻¹, 2.9 km/s, 4.0 ps, 1.1%; branch 1 at q = (1/5, 1/5, 0), ×4, 11 cm⁻¹, 1.1 km/s, 16 ps, 0.9%; branch 51 at q = (0, 0, 1/7), ×2, 777 cm⁻¹, 16 km/s, 0.56 ps, 0.9%. The modes nearest Γ also stand for the longer waves that the mesh misses, so their shares, and those of the lowest frequencies, depend on the mesh. The four-phonon rates are sampled at random, so the lifetime and share of a mode that is scattered mostly that way can be far off.", "It would be 24% higher without four-phonon scattering, the same with one isotope of each element, and 1% lower by relaxation times, which treat every collision as resisting the flow. Tunnelling between modes gives 47% of it, or 0.47 W/(m K), which is left out of the shares of the heat above. Our own correction for the longest sound waves, which phono3py's mesh samples poorly, gives 4% of the conductivity. In grains of 100 nm, whose walls scatter every phonon, it is 0.99 W/(m K), or 98% as much. That includes 0.47 W/(m K) of tunnelling, which was calculated again with the walls' scattering added to the modes' widths. Of the heat in those grains, tunnelling aside, half is carried below 97 cm⁻¹ and nine tenths below 737, and the lowest three branches carry 31%. With tunnelling, the conductivity within such a grain is 0.88 W/(m K) along a, 0.60 along b and 1.44 along c. Tunnelling isn't calculated again for the mean values without four-phonon scattering and with one isotope of each element, but is held at 0.47 W/(m K).", "By the fitted force constants, the lowest optical mode at Γ is 38 cm⁻¹, with 75% of its kinetic energy on Ag (40% on Ag2 and 34% on Ag1) and 16% on O; and the lowest mode of the waves that double the cell, at q = (1/2, 1/2, 0), is 20 cm⁻¹, with 45% of its kinetic energy on Ag (30% on Ag2 and 16% on Ag1), 29% on V and 26% on O (11% on O3). Under 40 cm⁻¹ the fit can be off by tens of cm⁻¹, and can hide a weak instability. A mode can be low because its atoms are heavy, so these shares needn't show which atom is held most loosely.", "At 300 K its phonons are strongly damped. Heat then also shifts their frequencies, which is left out, and can change the value by a third or more.", "A separate calculation of its harmonic spectrum, by frozen waves, found no imaginary mode at its own wavevectors.", "The remaining notes are on the crystal's structure and ground state.", "The crystal's relaxation moved far from the starting structure.", "The crystal lies 5 meV per atom above another structure of this formula, one from the Materials Project in space group Cm."]}, "run_times": {"this_property": ["Drawing of randomly displaced supercells: 2 s on 4 vCPUs (AMD EPYC).", "r²SCAN single point, 70 runs: from 9 s (60 atoms, 2×2×2 k-mesh) to 34 s (100 atoms, 2×2×2 k-mesh) on 16 vCPUs, summing to 19 min.", "r²SCAN single point, 4 runs (60 atoms, 4 k-points): 20 to 25 s each on 4 vCPUs (AMD EPYC), summing to 90 s.", "r²SCAN DFPT permittivity and Born charges with their ground state (20 atoms, 60 k-points, further k-points of its own for the field's response): 20 s on 16 vCPUs (AMD EPYC).", "phono3py and FourPhonon, phonon Boltzmann transport with three-phonon scattering and randomly sampled four-phonon processes, after a fit of force constants to given forces (20 atoms, 350 three-phonon q-points): 5.6 min on 16 vCPUs (AMD EPYC).", "Together these used 6.8 vCPU-hours."]}}